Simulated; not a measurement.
{"formula": "BaSr2O3", "space_group": "P-3m1", "property": "point defect", "of": {"defect": "Ba on Sr's site"}, "method": {"name": "r²SCAN supercell at one k-point, searched from several starting structures in PBEsol, corrected for its size, and set against HSE06's band edges", "program": "VASP 6.6.1, with our DFT code for the band edges and the permittivity, and pydefect 0.10.1 for the correction", "known_error": "This sort of defect wasn't checked systematically, but donors' levels deeper than 0.1 eV were 0.4 eV from measured ones on average, and anion vacancies' 0.6 eV; formation energies were 0.5 eV off for Schottky and Frenkel pairs, nearly all in halides, and a like calculation of neutral oxygen vacancies was 0.8 eV off."}, "notes": ["Charges from +4 to −2 were calculated, in a supercell of 54 atoms whose images lie 11.2 Å apart. There, at one mean-value k-point, away from Γ, VASP relaxed 22 defect structures with PBEsol, and then, with r²SCAN, the best at each charge that the defect held. A relaxation stops, often at its first step in the second functional, once it is predicted to gain under 4 meV more in the first or 8 meV in the second, and that gain is counted. One that runs out of steps may have up to 50 meV left. The size correction (after Kumagai and Oba) uses a static permittivity of 23 to 25 by axis.", "O₂ is taken as no richer than at 1000 K and 1 bar, and all else is at 0 K.", "An electron that might trap itself beside it wasn't sought. Only the nearest neighbours are listed, so longer bonds may be left out. HSE06 often makes so wide a gap too narrow, by a few tenths of an eV or, in the widest, by over 2 eV, so levels may lie further from one edge or both than is given, and one just inside the true gap may be missed. The edges' error also passes into the formation energies of charged states, and of those with a shallow or localised carrier.", "The remaining notes are on the crystal's structure and ground state.", "The gap in r²SCAN is typically 20 to 30% too narrow, by our tests."], "caution": "Some of these results are doubtful; see the notes after them.", "values": {"host_band_gap_eV": 4.16, "stable_charges": [0], "further_charges_may_be_stable": true, "transition_levels": [], "formation_energy_with_fermi_level_at_valence_band_top_eV": {"0": 0.32}, "formation_energy_with_fermi_level_in_mid_gap_eV": 0.32, "growth_for_these_energies": {"favours_the_defect": "most", "chemical_potentials_from_elements_at_0_K_eV": {"Ba": -4.42, "Sr": -4.85}, "in_equilibrium_with": ["the phases into which the crystal would decompose, in its place", "solid BaO from the Materials Project", "solid SrO from the Materials Project"]}}, "structure": {"cell": {"a": 3.731, "c": 9.195}, "sites": [["Ba", "1a", 0, 0, 0], ["Sr", "2d", "1/3", "2/3", 0.3404], ["O", "1b", 0, 0, 0.5], ["O", "2d", "1/3", "2/3", 0.8189]], "relaxed_in": "r²SCAN", "starting_structure": "a calculated one from the Open Quantum Materials Database"}, "ground_state": {"method": "r²SCAN", "program": "our DFT code", "energy_above_hull_meV_per_atom": 20, "magnetic_order": "none"}, "notes_on_the_results": {"notes": ["Aligned by the mean electrostatic potential, HSE06's valence-band top lies 0.74 eV below r²SCAN's, and its conduction-band bottom 0.32 eV above r²SCAN's, whose gap is 3.09 eV with the supercell's settings. Unless it is said below, a deep level stays put while those edges move, so its depth changes by that edge's shift.", "At a charge of 0, it has 6 O at 2.70 Å, where Sr had 6 O at 2.61 Å. At a charge of +1, with one unpaired electron and 66% of the atoms' spin on seven O, it has 6 O at 2.69 Å, where Sr had 6 O at 2.61 Å.", "These energies put the crystal 20 meV per atom above its competing phases of other formulas, which is within the functional's error, so it is taken as level with them, which narrows the chemical potentials' range or fixes them.", "The following capture's numbers are only for information, and aren't settled, since the energy of one of its two charges isn't. At a charge of +1 the defect can capture an electron from the conduction-band bottom, which frees 3.48 eV. The atoms then move, by 0.7 amu^½ Å in mass-weighted distance, and give 0.42 eV to phonons, so the emission peaks at 3.06 eV. Of that relaxation, 0.38 eV is the correction for the cell's size, mostly for the ions' polarisation beyond it. The motion and its forces are only those within the cell. They relax too little within the cell for the phonons' energy to be told from noise, but by a classical estimate the band is 0.35 eV wide at half its height at 300 K. As it came, that energy is 38 meV, for a Huang–Rhys factor of 11.3, which is only for information. The two states' parabolas cross 5.5 eV up, which is the classical barrier to capture without light. Any error in HSE06's gap passes into these energies.", "At a charge of +1, but for the move of the valence-band top to HSE06's, holes are bound hardly more deeply than in the perfect crystal, if at all, and may lie on the host. So that charge isn't counted. Whether a charge more positive than 0 is stable isn't known, since that turns on an energy that this method can't give.", "These numbers aren't settled, and are only for information. With the Fermi level at the valence-band top, the formation energy came out at 0.91 eV at a charge of +3, 0.60 eV at +2 and −0.35 eV at +1. Counted from the valence-band top, the runs put the level (+1/0) at 0.67 eV."]}, "run_times": {"this_property": ["Our DFT code, r²SCAN single point (6 atoms, 72 k-points): 3 s on 4 vCPUs (Intel Xeon 6975P-C).", "Our DFT code, HSE06 single point with band energies (6 atoms, 50 k-points, bands at 1 k-point): 14 s on 16 vCPUs (AMD EPYC).", "Our DFT code, r²SCAN single point with band energies (6 atoms, 243 k-points, bands at 4 k-points): 5 s on 4 vCPUs (Intel Xeon 6975P-C).", "Our DFT code, r²SCAN DFPT Γ-point phonons, permittivity and Born charges with their ground state (6 atoms, 72 k-points, further k-points of its own for the field's response): 23 s on 4 vCPUs (Intel Xeon Platinum 8488C).", "pydefect, finite-size charge corrections, 26 runs: 2 to 4 s each on 4 vCPUs (AMD EPYC), summing to 64 s.", "Its runs, timed or not, include those on the perfect crystal, and any on an element, but not those behind its hull of competing phases."]}}